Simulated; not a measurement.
{"material": "amorphous Si₅₀H₃₃N₁₇ at 1.855 g/cm³", "family": "covalent amorphous films", "design": {"base": "Si", "second": "N", "second_percent": 17, "third": "H", "third_percent": 33, "fourth": null, "fourth_percent": 0, "packing": 80}, "nominal_atomic_percent": {"H": 33.0, "N": 17.0, "Si": 50.0}, "method": "One cell of this glass, which learned potentials quenched from the melt and DFT then relaxed. One cell's values scatter about the glass's. Springs hindered gas molecules from forming while it was hot, and where there is Si they also hinder any O from bonding to C or H. The density is an input. So fast a quench leaves far more dangling bonds than a real film has, and the composition may really crystallise or unmix. VASP then calculated the cells in r²SCAN+rVV10 at one k-point, without spin. A learned potential proposes how the ions follow a strain or a field, and directions in which it slides are pinned. That can leave one cell's modulus a fifth too high. The moduli are Voigt's averages, an upper bound. Neighbours are counted within 0.4 Å of the sum of their covalent radii but not across four-membered rings, and their means are over the atoms other than hydrogen. The mean bond length averages each kind of bond's median, and leaves out bonds to hydrogen. The formation energy is from the elements' crystals and molecules, with no correction. The electrons' responses are plain r²SCAN's. The spectrum is of independent electrons on a finer mesh, with the empty bands raised by HSE06's shift. The index is at 633 nm, from ε∞ in a finite field, with that spectrum's dispersion.", "check_against_measurements": {"summary": "Against measurements on deposited films, at their measured densities, this method's mean error, and its root-mean-square error in a change, were: Young's modulus 15% high and 31% (9 cases, and 4 with no value); index 31% high and 76% (10 cases, and 7 with no value); dielectric constant κ 4% low and 23% (13 cases, and 1 with no value). Over amorphous materials of all sorts, they were 1% high and 2% for 50 bond lengths, and 1% high and 13% for 53 coordination numbers. The index did no better than predicting no change. No formation energy or thermal conductivity was compared.", "properties": {"Young's modulus": {"bar": "missed, with an error in a change of 31%, against a bar of 22% and 143% for predicting no change", "least_change_taken_as_resolved": "37%"}, "dielectric constant κ": {"bar": "missed, with an error in a change of 23%, against a bar of 15% and 40% for predicting no change", "least_change_taken_as_resolved": "27%"}, "mean bond length": {"bar": "missed, with an error in a change of 2.7% among films, against a bar of 2% and 22% for predicting no change", "least_change_taken_as_resolved": "4%"}, "mean coordination number": {"bar": "missed, with an error in a change of 13% (15% among films), against a bar of 10% and 69% for predicting no change", "least_change_taken_as_resolved": "17%"}}, "failed": {"refractive index": "an error in a change of 76%, against a bar of 3.5% and 18% for predicting no change"}}, "atoms_in_the_cell": {"H": 42, "N": 22, "Si": 64}, "density_g_per_cm3": 1.855, "youngs_modulus_gpa": 61.76, "mean_coordination": 3.744, "mean_bond_length_angstrom": 2.109, "formation_energy_ev_per_atom": -0.184, "pressure_gpa": -0.161, "bulk_modulus_gpa": 40.701, "shear_modulus_gpa": 24.761, "hse06_gap_between_levels_at_gamma_ev": 0.883, "failures": ["It gave no response to a field. Its ε∞ was very uneven or far too large, as a level in the gap can make it, and is left out."], "structure_from_the_learned_potential": {"cubic_cell_side_angstrom": 12.435, "positions_angstrom": {"H": [[0.72, 0.807, 7.599], [0.262, 2.457, 0.881], [4.527, 5.18, 7.277], [9.02, 5.005, 4.562], [1.371, 12.273, 6.413], [11.698, 7.826, 7.873], [8.801, 8.213, 9.55], [7.038, 6.949, 10.524], [7.159, 8.041, 2.036], [10.06, 3.462, 0.428], [2.68, 4.634, 2.908], [1.439, 7.836, 6.433], [1.994, 2.17, 11.686], [9.202, 2.837, 4.673], [5.318, 4.418, 11.482], [2.811, 9.722, 7.089], [11.207, 2.478, 2.803], [1.255, 3.955, 4.442], [12.264, 6.059, 4.463], [11.199, 5.702, 0.008], [4.662, 2.519, 6.249], [3.688, 8.384, 5.515], [2.549, 6.041, 8.827], [3.644, 2.9, 9.394], [9.683, 3.465, 8.163], [3.797, 4.707, 4.827], [4.546, 6.732, 10.869], [3.853, 5.019, 1.867], [9.372, 4.745, 10.32], [11.051, 9.379, 6.454], [11.676, 6.627, 10.826], [6.122, 4.682, 8.563], [10.025, 10.293, 9.515], [11.981, 2.169, 4.992], [4.807, 8.646, 12.321], [2.357, 3.188, 5.327], [4.873, 1.51, 2.575], [0.568, 9.848, 8.584], [6.245, 3.333, 4.109], [1.578, 4.792, 11.512], [9.394, 8.649, 6.158], [8.404, 5.369, 7.419]], "N": [[11.865, 9.973, 6.321], [1.615, 4.585, 0.069], [8.145, 3.104, 2.265], [5.475, 3.784, 1.604], [11.898, 8.539, 3.798], [4.322, 5.579, 4.734], [7.763, 4.598, 12.407], [1.691, 9.914, 4.78], [6.836, 7.527, 7.933], [2.717, 7.151, 0.265], [10.621, 7.969, 1.43], [7.13, 5.616, 2.927], [5.564, 6.337, 0.749], [3.031, 5.436, 2.34], [2.687, 2.618, 1.8], [2.14, 3.456, 4.37], [0.711, 12.319, 7.19], [9.2, 7.476, 3.834], [0.351, 6.346, 1.959], [4.831, 7.678, 3.047], [9.818, 5.396, 2.065], [2.079, 7.304, 3.977]], "Si": [[8.233, 3.939, 10.844], [0.421, 7.074, 3.555], [8.697, 1.667, 11.046], [4.125, 10.746, 9.607], [8.99, 4.16, 1.158], [2.363, 7.482, 9.173], [11.162, 9.202, 0.294], [3.068, 0.386, 4.626], [11.51, 12.101, 11.592], [3.683, 9.074, 8.114], [9.497, 10.816, 2.674], [8.388, 7.936, 5.317], [8.817, 5.876, 3.389], [6.696, 3.908, 2.839], [4.402, 2.395, 1.477], [8.881, 0.596, 9.054], [10.719, 11.611, 9.337], [6.386, 10.091, 10.15], [7.084, 11.655, 8.522], [6.208, 6.943, 2.232], [2.638, 10.388, 11.482], [3.905, 11.671, 0.588], [0.257, 8.422, 8.797], [7.426, 12.065, 3.073], [2.028, 11.871, 1.961], [10.29, 8.569, 3.036], [4.721, 1.222, 11.945], [7.221, 10.87, 12.205], [7.325, 8.013, 9.522], [8.543, 2.549, 7.853], [12.404, 9.988, 4.661], [1.812, 5.943, 1.088], [2.003, 1.967, 3.322], [10.005, 0.892, 0.344], [4.931, 0.188, 8.333], [9.885, 12.237, 5.801], [2.227, 8.394, 5.323], [3.592, 6.613, 3.588], [1.609, 2.899, 0.481], [6.541, 9.405, 5.269], [7.723, 11.166, 6.318], [7.463, 6.32, 6.77], [6.97, 0.778, 12.25], [2.888, 10.7, 3.767], [5.485, 8.164, 6.978], [6.719, 3.455, 9.143], [11.112, 6.31, 1.327], [11.655, 11.49, 7.166], [5.86, 10.858, 1.72], [8.138, 1.41, 1.761], [6.872, 0.542, 5.176], [4.993, 9.43, 3.402], [6.059, 4.758, 0.266], [5.178, 5.974, 6.2], [1.995, 8.115, 11.411], [11.201, 11.871, 3.849], [4.841, 2.061, 9.718], [12.112, 1.609, 3.611], [8.725, 1.843, 5.663], [4.423, 7.226, 12.26], [4.74, 1.029, 6.068], [9.522, 10.871, 0.293], [0.61, 10.815, 0.326], [12.129, 8.038, 10.98]]}}, "structure_relaxed_by_dft": {"cubic_cell_side_angstrom": 12.435, "positions_angstrom": {"H": [[0.79, 0.709, 7.845], [0.262, 2.448, 0.867], [4.586, 5.175, 7.26], [9.08, 4.975, 4.552], [1.284, 0.031, 6.396], [11.668, 7.948, 7.91], [8.81, 8.177, 9.553], [7.083, 6.863, 10.525], [7.193, 8.055, 2.079], [10.04, 3.451, 0.409], [2.633, 4.653, 3.006], [1.467, 7.848, 6.446], [2.001, 2.178, 11.65], [9.192, 2.847, 4.65], [5.26, 4.46, 11.47], [2.84, 9.748, 7.065], [11.209, 2.409, 2.661], [1.219, 3.924, 4.525], [12.217, 6.074, 4.453], [11.199, 5.751, 12.391], [4.644, 2.515, 6.314], [3.716, 8.325, 5.505], [2.441, 6.05, 8.677], [3.652, 2.861, 9.359], [9.704, 3.407, 8.196], [3.809, 4.698, 4.831], [4.634, 7.133, 10.929], [3.82, 4.96, 1.922], [9.364, 4.728, 10.312], [11.128, 9.333, 6.485], [11.789, 6.531, 10.66], [6.115, 4.659, 8.518], [10.014, 10.252, 9.533], [11.815, 2.274, 4.94], [4.8, 8.754, 0.284], [2.505, 3.275, 5.246], [4.913, 1.492, 2.544], [0.591, 9.946, 8.686], [6.227, 3.318, 4.115], [1.663, 4.8, 11.514], [9.408, 8.646, 6.18], [8.457, 5.369, 7.411]], "N": [[11.878, 10.0, 6.317], [1.622, 4.583, 0.07], [8.126, 3.095, 2.248], [5.462, 3.801, 1.601], [11.901, 8.559, 3.791], [4.33, 5.572, 4.736], [7.737, 4.575, 12.383], [1.717, 9.9, 4.75], [6.816, 7.457, 7.95], [2.745, 7.121, 0.263], [10.618, 7.975, 1.429], [7.153, 5.608, 2.939], [5.6, 6.363, 0.763], [3.009, 5.42, 2.371], [2.697, 2.602, 1.779], [2.129, 3.507, 4.326], [0.694, 12.347, 7.231], [9.219, 7.474, 3.843], [0.348, 6.35, 1.951], [4.838, 7.664, 3.062], [9.802, 5.406, 2.029], [2.069, 7.291, 3.986]], "Si": [[8.217, 3.923, 10.815], [0.414, 7.08, 3.554], [8.655, 1.645, 11.016], [4.134, 10.711, 9.596], [8.969, 4.16, 1.142], [2.339, 7.475, 9.11], [11.176, 9.157, 0.248], [2.956, 0.404, 4.688], [11.463, 12.009, 11.592], [3.699, 9.057, 8.079], [9.494, 10.857, 2.718], [8.408, 7.933, 5.329], [8.845, 5.866, 3.396], [6.683, 3.908, 2.845], [4.411, 2.385, 1.46], [8.832, 0.566, 9.032], [10.667, 11.588, 9.33], [6.391, 10.045, 10.15], [7.067, 11.601, 8.5], [6.237, 6.948, 2.259], [2.669, 10.342, 11.464], [3.835, 11.659, 0.619], [0.266, 8.508, 8.81], [7.394, 12.064, 3.09], [1.902, 11.901, 1.951], [10.294, 8.587, 3.037], [4.709, 1.195, 11.927], [7.201, 10.838, 12.227], [7.332, 7.947, 9.53], [8.549, 2.528, 7.831], [12.432, 10.004, 4.66], [1.821, 5.931, 1.098], [1.997, 1.975, 3.32], [10.01, 0.904, 0.301], [4.934, 0.153, 8.315], [9.884, 12.23, 5.789], [2.252, 8.395, 5.322], [3.586, 6.608, 3.598], [1.613, 2.891, 0.463], [6.552, 9.397, 5.264], [7.715, 11.177, 6.27], [7.493, 6.304, 6.764], [6.949, 0.766, 12.25], [2.877, 10.759, 3.736], [5.508, 8.148, 6.966], [6.711, 3.439, 9.112], [11.114, 6.311, 1.303], [11.646, 11.51, 7.185], [5.826, 10.841, 1.725], [8.126, 1.397, 1.764], [6.831, 0.583, 5.184], [4.972, 9.428, 3.431], [6.035, 4.776, 0.253], [5.215, 5.971, 6.176], [2.018, 8.04, 11.38], [11.249, 11.908, 3.841], [4.856, 2.036, 9.706], [12.108, 1.66, 3.598], [8.728, 1.841, 5.633], [4.463, 7.355, 12.388], [4.687, 1.027, 6.063], [9.502, 10.824, 0.31], [0.632, 10.748, 0.261], [12.154, 7.948, 10.964]]}}, "run_times": ["melt and quenches on learned NEPs in LAMMPS, and an anneal on PET-MAD-S 1.6, 6 runs (128 to 132 atoms): 5,037 to 5,230 s each on 4 vCPUs (AMD EPYC).", "r²SCAN+rVV10 relaxation in VASP, 6 runs (128 to 132 atoms): 377 to 1,442 s each on 16 vCPUs (AMD EPYC, Intel Xeon).", "r²SCAN response to a field in VASP, 4 runs (128 to 132 atoms): 1,192 to 3,266 s each on 16 vCPUs (AMD EPYC, Intel Xeon).", "r²SCAN+rVV10 force constants in VASP, 4 runs (128 to 132 atoms): 549 to 1,252 s each on 16 vCPUs (AMD EPYC, Intel Xeon).", "r²SCAN+rVV10 elastic constants in VASP, 6 runs (128 to 132 atoms): 939 to 1,664 s each on 16 vCPUs (AMD EPYC, Intel Xeon).", "HSE06 levels in VASP, 4 runs (128 to 132 atoms): 140 to 161 s each on 16 vCPUs (AMD EPYC).", "r²SCAN optical spectrum in VASP, 4 runs (128 to 132 atoms): 448 to 3,599 s each on 16 vCPUs (AMD EPYC, Intel Xeon).", "r²SCAN response to a field in VASP (again, by damped steps, as the Born charges had missed their sum rule) (128 atoms): 2,706 s on 16 vCPUs (Intel Xeon)."]}